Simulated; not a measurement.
{"material": "amorphous SiO₂/largely crystalline HfO₂ with an oxide layer of 75% Lu and 25% Ho", "family": "dipole layers between amorphous silica and largely crystalline hafnia", "design": {"dopant": "Ho", "codopant": "Lu", "share": 75}, "added_cations_1e14_per_cm2": {"Ho": 1.81, "Lu": 5.44}, "method": "Learned potentials made this structure. NEP89 quenched the two films, and PET-MAD relaxed them, and then, with every mass set to 25 u, melted the middle of the stack at 5000 K, held it at 3200 K for 4.5 ps, cooled it to 1400 K in 9 ps and then to 100 K, and relaxed it. r²SCAN in our DFT code at 500 eV (PAW, Γ point, dipole correction) then relaxed it for up to 12 steps, towards 0.12 eV/Å. Atoms tagged 0 stayed where the potentials put them, and those tagged 2 moved as one body. The undoped stacks' and crystalline oxides' values were calculated beforehand in our DFT code, with the same PAW files. A threshold shift is the vacuum step of a blank, which is the same stack with a layer of HfO₂, less this stack's. The learned potential is poor for open 4f shells, so it melted Y in place of Ho, and only the DFT relaxation tells the two apart. There Ho is trivalent, with its 4f electrons held in the core, so their levels are left out of the gap.", "check_against_measurements": "This method missed its check: for six elements, differences between mean shifts were 0.32 V off, where 0.25 was allowed and predicting no change gives 0.44. That supports a large change's direction, and not its size. The other quantities are unchecked. No measured shift was compared for Ho. No measured shift was compared for Lu.", "limits": "There is no silicon channel, gate metal or fixed charge, and the layer was put at the interface by hand. The potentials have no explicit long-range electrostatics. PET-MAD's energies favour large dipoles more than r²SCAN's do, so it probably exaggerates differences between layers. The slab's free faces can set its gap. The melt's height is fixed by an assumed volume for each oxide, which the added thickness mostly repeats.", "note": "This is one small glass. Its step scatters from glass to glass by 0.6 to 1.2 V, depending on the layer, so only the mean of many is a prediction. A state's shares are as our DFT code divides it among the atoms, and another division would give other shares.", "caution": "Some of these results are doubtful; see the notes after them.", "zero_of_the_shifts": "The blank only adds HfO₂ to HfO₂, which should shift nothing, yet its vacuum step lies 0.26 ± 0.05 V from that of the stack with no layer, for an unknown cause. So the zero of these shifts is unsure by about that much, and those from the blank were mostly more negative than the measured ones. This layer's mean shift is negative from the blank and positive from the stack with no layer, so the calculation doesn't show which way it moves a threshold.", "threshold_shift_of_all_cells_V": {"mean": -0.136, "standard_error": 0.077, "cells": 128, "mean_from_the_stack_with_no_layer": 0.129}, "r2SCAN": {"vacuum_step_hafnia_less_silica_eV": -0.926, "slab_gap_eV": 4.51, "highest_filled_state_shares": {"O": 0.92, "Si": 0.01, "Hf": 0.03, "Ho": 0.0, "Lu": 0.04}, "lowest_empty_state_shares": {"O": 0.4, "Si": 0.0, "Hf": 0.59, "Ho": 0.0, "Lu": 0.0}, "threshold_shift_V": -0.497, "largest_force_left_eV_per_angstrom": 0.551, "dopants": {"Ho": {"effective_coordination_number": 4.78, "oxygen_bond_angstrom": 2.215, "share_of_its_oxygens_on_Si": 0.44, "share_of_its_oxygens_on_Hf": 0.56}, "Lu": {"effective_coordination_number": 5.86, "oxygen_bond_angstrom": 2.232, "share_of_its_oxygens_on_Si": 0.23, "share_of_its_oxygens_on_Hf": 0.83}}, "Si_O_Si_bridges": 43, "oxygens_on_one_Si": 10, "O_O_bonds": 0}, "structure_from_the_learned_potentials": {"cell_angstrom": [10.5, 10.5, 29.0], "elements": "O O Si O O O O O O Si Si O Si Si Si O O O Si O O O Si O O O Si Si O O Si O O O Si O Si O O Si O O O O O Si O Si O Si Si O O Si Si Si O O O O O Si O O O O Si Si O O O O Hf Hf O Hf O O Hf O Hf O O Hf Hf O Hf O Hf O O O O O O Hf O O O O O Hf O Hf O O Hf Hf O O Hf O O O O O O O O O Hf O O O O Hf O O Hf Hf Hf O O Hf O Hf Hf O O O O O Hf O O O O O O Ho O Lu O O O Lu O O Lu Lu Lu Ho Lu O", "tags": "10000100011111010100010000011110100100011101110110011100100100010010101011121212111122212122221111112211112121212221212212112212111122222222112211111111111111111111", "positions_angstrom": [[5.359, 4.386, 10.067], [2.27, 1.735, 8.296], [4.449, 5.534, 6.099], [8.019, 7.15, 5.106], [8.524, 3.012, 6.33], [0.693, 4.538, 10.334], [5.318, 6.712, 5.358], [0.569, 9.319, 8.546], [6.514, 10.289, 7.596], [2.793, 0.769, 9.484], [2.126, 8.007, 11.648], [5.845, 8.485, 9.679], [9.23, 1.951, 12.28], [1.404, 0.459, 12.08], [6.81, 8.898, 8.414], [4.199, 0.489, 15.139], [5.598, 1.404, 5.733], [8.323, 9.061, 9.04], [6.651, 0.181, 5.998], [6.735, 7.722, 7.304], [9.37, 0.597, 7.75], [4.595, 2.433, 18.779], [8.494, 4.187, 7.443], [1.124, 5.967, 8.222], [9.398, 8.479, 6.797], [2.342, 7.92, 7.075], [1.857, 1.486, 6.708], [9.743, 3.843, 10.076], [3.944, 1.478, 10.438], [10.08, 5.861, 13.244], [4.848, 5.138, 16.096], [7.057, 4.287, 8.143], [4.44, 5.301, 14.415], [2.818, 5.676, 6.005], [5.484, 4.293, 8.488], [7.634, 5.705, 13.404], [4.62, 2.615, 6.231], [8.17, 0.663, 5.561], [8.886, 5.684, 7.027], [5.078, 8.136, 11.082], [1.496, 9.362, 12.367], [5.033, 6.468, 11.545], [1.88, 10.378, 6.476], [2.469, 6.827, 12.634], [8.033, 1.192, 13.046], [1.47, 5.878, 9.799], [4.791, 5.529, 7.694], [8.876, 5.032, 12.56], [5.753, 8.782, 12.401], [1.972, 9.331, 7.71], [1.638, 6.504, 6.755], [9.444, 2.364, 10.727], [0.03, 1.058, 12.694], [4.226, 5.122, 10.96], [9.27, 1.555, 6.426], [6.573, 7.714, 5.684], [1.148, 7.312, 10.505], [0.367, 1.914, 6.15], [4.869, 4.063, 5.499], [2.555, 1.483, 12.678], [4.868, 2.918, 7.833], [9.285, 6.987, 6.145], [3.149, 9.836, 8.702], [2.566, 2.207, 16.572], [9.59, 3.572, 8.471], [6.321, 9.27, 5.212], [3.834, 2.226, 11.907], [9.541, 9.507, 8.053], [1.518, 0.614, 10.479], [3.066, 2.214, 5.911], [3.054, 5.628, 9.989], [0.346, 6.641, 5.753], [3.082, 1.328, 18.314], [8.331, 4.516, 19.798], [10.244, 2.059, 16.591], [3.13, 0.579, 22.357], [8.482, 0.518, 18.289], [8.38, 9.671, 21.878], [1.45, 9.229, 19.699], [6.629, 7.266, 23.891], [3.182, 6.601, 18.39], [6.207, 6.152, 15.86], [1.675, 2.489, 19.137], [9.078, 6.116, 15.069], [10.13, 5.827, 22.368], [3.126, 4.453, 23.842], [8.383, 3.162, 23.464], [1.671, 7.857, 18.109], [4.881, 8.414, 23.462], [6.514, 0.237, 20.166], [1.381, 6.943, 22.076], [4.879, 1.698, 22.071], [4.88, 6.945, 22.073], [3.128, 9.703, 23.825], [5.021, 3.496, 16.052], [10.318, 1.431, 18.504], [2.118, 3.84, 14.621], [10.162, 5.632, 20.274], [3.305, 5.637, 16.577], [5.272, 5.403, 17.939], [10.128, 7.265, 23.891], [3.13, 5.826, 22.368], [1.348, 0.044, 18.184], [1.15, 4.276, 19.829], [9.976, 8.441, 19.4], [6.66, 5.635, 20.31], [6.629, 5.829, 22.365], [3.665, 2.545, 14.953], [10.134, 2.012, 23.884], [3.175, 0.179, 20.139], [8.38, 8.417, 23.463], [8.494, 7.442, 16.496], [8.385, 4.421, 21.885], [1.384, 1.697, 22.066], [1.376, 9.668, 21.878], [7.054, 3.182, 19.125], [6.632, 9.709, 23.834], [10.185, 0.326, 20.28], [4.885, 9.67, 21.879], [10.135, 4.455, 23.842], [4.453, 9.2, 16.084], [3.13, 2.009, 23.891], [4.698, 10.454, 17.92], [4.717, 7.933, 17.804], [4.876, 4.419, 21.885], [4.879, 3.162, 23.466], [6.876, 8.405, 19.115], [6.63, 4.456, 23.836], [8.377, 9.667, 19.766], [4.91, 9.328, 19.651], [6.81, 6.87, 17.714], [3.286, 8.126, 19.976], [8.379, 6.946, 22.074], [10.132, 0.578, 22.358], [6.63, 2.015, 23.887], [1.38, 8.412, 23.462], [6.63, 0.58, 22.359], [3.132, 7.263, 23.894], [10.129, 9.707, 23.833], [8.381, 1.697, 22.071], [9.857, 3.196, 19.396], [3.658, 7.868, 14.943], [1.383, 3.161, 23.464], [1.38, 4.417, 21.883], [8.364, 5.756, 18.269], [6.122, 8.921, 15.163], [9.145, 4.328, 15.789], [3.086, 5.303, 20.024], [3.518, 8.54, 10.948], [6.15, 0.274, 13.892], [3.646, 3.862, 11.83], [5.144, 4.198, 19.706], [9.141, 3.417, 13.067], [8.748, 4.856, 10.933], [6.919, 1.337, 15.84], [6.449, 1.485, 18.01], [0.464, 6.248, 15.778], [1.221, 5.202, 18.09], [10.245, 6.884, 17.906], [5.592, 7.033, 13.9], [2.356, 6.089, 14.538], [8.619, 2.332, 15.177], [0.915, 3.893, 16.336], [4.955, 2.014, 13.048]]}, "structure_after_r2SCAN": {"cell_angstrom": [10.5, 10.5, 29.0], "elements": "O O Si O O O O O O Si Si O Si Si Si O O O Si O O O Si O O O Si Si O O Si O O O Si O Si O O Si O O O O O Si O Si O Si Si O O Si Si Si O O O O O Si O O O O Si Si O O O O Hf Hf O Hf O O Hf O Hf O O Hf Hf O Hf O Hf O O O O O O Hf O O O O O Hf O Hf O O Hf Hf O O Hf O O O O O O O O O Hf O O O O Hf O O Hf Hf Hf O O Hf O Hf Hf O O O O O Hf O O O O O O Ho O Lu O O O Lu O O Lu Lu Lu Ho Lu O", "tags": "10000100011111010100010000011110100100011101110110011100100100010010101011121212111122212122221111112211112121212221212212112212111122222222112211111111111111111111", "positions_angstrom": [[5.398, 4.304, 10.065], [2.27, 1.735, 8.296], [4.449, 5.534, 6.099], [8.019, 7.15, 5.106], [8.524, 3.012, 6.33], [0.788, 4.418, 10.283], [5.318, 6.712, 5.358], [0.569, 9.319, 8.546], [6.514, 10.289, 7.596], [2.797, 0.756, 9.482], [2.158, 7.88, 11.718], [5.829, 8.453, 9.648], [9.246, 1.707, 12.093], [1.463, 0.344, 12.093], [6.81, 8.898, 8.414], [4.6, -0.018, 15.174], [5.598, 1.404, 5.733], [8.322, 9.061, 9.037], [6.651, 0.181, 5.998], [6.735, 7.722, 7.304], [9.37, 0.597, 7.75], [5.251, 1.807, 18.412], [8.494, 4.187, 7.443], [1.124, 5.967, 8.222], [9.398, 8.479, 6.797], [2.342, 7.92, 7.075], [1.857, 1.486, 6.708], [9.844, 3.723, 10.047], [3.983, 1.4, 10.412], [10.289, 5.33, 13.255], [5.322, 4.644, 15.608], [7.057, 4.287, 8.143], [4.884, 5.006, 14.049], [2.818, 5.676, 6.005], [5.484, 4.293, 8.488], [7.853, 5.538, 13.359], [4.62, 2.615, 6.231], [8.17, 0.663, 5.561], [8.886, 5.684, 7.027], [5.106, 8.032, 11.058], [1.492, 9.249, 12.373], [5.078, 6.368, 11.5], [1.88, 10.378, 6.476], [2.453, 6.729, 12.75], [8.124, 0.728, 12.642], [1.521, 5.79, 9.792], [4.791, 5.529, 7.694], [8.987, 4.73, 12.537], [5.897, 8.623, 12.33], [1.972, 9.331, 7.71], [1.638, 6.504, 6.755], [9.622, 2.2, 10.607], [0.112, 1.01, 12.735], [4.267, 4.989, 10.987], [9.27, 1.555, 6.426], [6.573, 7.714, 5.684], [1.203, 7.196, 10.548], [0.367, 1.914, 6.15], [4.869, 4.063, 5.499], [2.676, 1.27, 12.702], [4.868, 2.918, 7.833], [9.285, 6.987, 6.145], [3.149, 9.836, 8.702], [2.922, 1.712, 16.65], [9.59, 3.572, 8.471], [6.321, 9.27, 5.212], [3.938, 2.058, 11.921], [9.541, 9.507, 8.053], [1.546, 0.565, 10.499], [3.066, 2.214, 5.911], [3.098, 5.505, 10.01], [0.346, 6.641, 5.753], [3.711, 0.648, 18.229], [9.031, 3.687, 19.622], [10.753, 1.275, 16.345], [3.815, -0.27, 22.221], [9.143, -0.264, 18.115], [9.065, 8.821, 21.742], [2.124, 8.479, 19.545], [7.314, 6.416, 23.755], [3.883, 5.839, 18.308], [6.726, 5.515, 15.8], [2.373, 1.629, 19.316], [9.392, 5.491, 15.141], [10.815, 4.977, 22.232], [3.811, 3.603, 23.706], [9.068, 2.313, 23.328], [2.296, 7.113, 18.011], [5.566, 7.564, 23.326], [7.193, -0.517, 20.039], [2.066, 6.093, 21.94], [5.564, 0.848, 21.935], [5.565, 6.096, 21.937], [3.813, 8.854, 23.689], [5.415, 3.032, 15.692], [10.977, 0.64, 18.252], [2.534, 3.392, 14.63], [10.835, 4.804, 20.112], [3.966, 5.196, 16.348], [5.728, 4.867, 18.118], [10.813, 6.416, 23.755], [3.815, 4.976, 22.232], [2.04, -0.701, 17.995], [1.889, 3.499, 19.678], [10.636, 7.687, 19.36], [7.412, 4.831, 20.166], [7.314, 4.98, 22.229], [3.936, 1.97, 14.96], [10.819, 1.163, 23.748], [3.854, -0.583, 20.005], [9.065, 7.567, 23.327], [8.98, 6.839, 16.582], [9.07, 3.572, 21.749], [2.069, 0.847, 21.93], [2.06, 8.819, 21.742], [7.732, 2.342, 19.061], [7.317, 8.859, 23.698], [10.831, -0.392, 20.107], [5.57, 8.82, 21.743], [10.82, 3.605, 23.706], [4.996, 8.642, 16.037], [3.815, 1.16, 23.755], [5.358, 9.797, 17.847], [5.375, 7.33, 17.686], [5.561, 3.569, 21.749], [5.564, 2.312, 23.33], [7.508, 7.612, 19.143], [7.316, 3.606, 23.7], [9.036, 8.923, 19.637], [5.567, 8.584, 19.532], [7.338, 6.094, 17.773], [3.948, 7.357, 19.855], [9.064, 6.096, 21.938], [10.817, -0.272, 22.222], [7.315, 1.166, 23.751], [2.065, 7.563, 23.326], [7.315, -0.27, 22.223], [3.818, 6.413, 23.758], [10.814, 8.857, 23.697], [9.066, 0.847, 21.935], [10.612, 2.557, 18.808], [4.094, 7.425, 14.87], [2.068, 2.312, 23.328], [2.065, 3.568, 21.747], [8.97, 4.899, 18.064], [6.586, 8.502, 14.966], [9.529, 3.602, 15.617], [3.729, 4.525, 19.967], [3.544, 8.434, 11.013], [6.409, -0.085, 13.774], [3.74, 3.697, 11.847], [5.822, 3.412, 19.601], [8.972, 3.09, 12.947], [8.84, 4.687, 10.913], [7.438, 0.781, 15.657], [7.112, 0.72, 17.853], [0.828, 5.554, 15.772], [1.997, 4.48, 17.956], [10.853, 6.122, 17.922], [6.035, 6.772, 13.699], [2.739, 5.675, 14.513], [9.19, 1.625, 14.95], [1.232, 3.277, 16.282], [5.088, 1.677, 12.987]]}, "notes_on_the_results": {"known_limit": "Where our DFT code holds a lanthanide's 4f shell in the core, it uses pslibrary's PAW files with an added f projector. That projector was set by agreement with VASP, so a repeat in VASP isn't wholly independent. "}, "run_times": ["melt and quench of 2 cells with the learned potential PET-MAD, 64 runs (164 atoms): 2,231 to 6,120 s each on 4 vCPUs (AMD EPYC, Intel Xeon).", "r²SCAN relaxation in our DFT code, 128 runs (164 atoms): 119 to 1,340 s each on 16 vCPUs (AMD EPYC, Intel Xeon).", "HSE06 single point in our DFT code, 4 runs (164 atoms): 562 to 1,025 s each on 16 vCPUs (AMD EPYC, Intel Xeon)."]}